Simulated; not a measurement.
{"defect": "a dangling bond on Si, backed by two Si and one O", "passivant": "H", "place": "1.3 Å into the Si from interface 1, Si(001) under SiO₂", "stack": "SiO₂ on Si(001)", "series": ["one dangling bond's passivants (at H133, a dangling bond on Si, backed by two Si and one O) in a stack of SiO₂ on Si(001), by the passivant", "H on the dangling bonds in a stack of SiO₂ on Si(001)"], "model": "The clean cell has 258 atoms and is 12.2 × 12.2 Å in the plane. It repeats 18 Å of Si and 12 Å of amorphous SiO₂, with no vacuum. In the plane the Si has r²SCAN's lattice constant (a = 5.444 Å). The film is one small, fully bonded network of about 2.3 g/cm³, which stands in for the glass. The channel's atoms with one, two and three bonds to O number 2, 6 and 2 at interface 1, and 4, 5 and 2 at interface 2. The cell is one of 48 networks that were annealed by switching bonds under a model of springs, with six H atoms on chosen sorts of site. The learned potential PET-MAD relaxed the lowest, and r²SCAN chose among eight for a low energy, a clean gap, a small field in the channel and a usual density. The cell was aged until 47 anneals and pushes with PET-MAD proposed nothing that r²SCAN put 0.01 eV lower. r²SCAN then relaxed its atoms and its period. A real interface has many local structures, and this is only one.", "method": "Plane-wave PAW DFT in our DFT code, with waves that fade out about a cutoff of 510 eV and end at 561, the one k-point (¼, ¼, ¼) and 0.01 eV of Gaussian smearing. The meta-GGA r²SCAN and the screened hybrid HSE06 each relaxed all the atoms, at a fixed lattice. The learned potential PET-MAD, which knows no charge, relaxed 10 starts of the bare defect and 12 with the passivant, and proposed their forms. Rough neutral single points, and then the relaxed states' orbitals, suggested which charges could be stable with the Fermi level between about -1.6 and 2.7 eV on HSE06's scale below. No charge past ±4 was tried, nor past ±2 in a cell that differs from the clean one only by an O atom or an added H. r²SCAN relaxed the likeliest forms, and any that were built by rule, with the charge +1, 0 or −1 when bare and 0 with the passivant. In each charge that the passivated one held, it also relaxed any new form among the lowest two that another learned potential found from those forms and 32 or more distortions. HSE06 relaxed the lowest of them, and further starts. Each charge's lowest state was then solved again with a free spin and a search for lower electronic states. A charge counts only if it stays at the defect, and its periodic images are removed by this study's own solution of Komsa and Pasquarello's model for layered dielectrics. The single points are only of the charges that HSE06 holds. So small a cell can't show a shallow level. A layer's band edges are calculated apart, in the same functional on a k-mesh, and lined up by the potential at its inner atoms. They are the bulk material's, and lack a thin layer's confinement, though a monolayer's are those of the lone sheet. A crystal's have r²SCAN's shift from spin–orbit coupling, which nothing else has, and a glass's lie in the tails of its bands. No energy has vibrations or temperature.", "known_errors": "Against 10 measured activation energies of H₂'s reaction with dangling bonds and of the H's loss, with zero-point terms, HSE06 was 0.35 eV off on average (16% of their size). That missed our marks, but beat predicting no change between like cases. The others' mean misses were: HISS 0.36 eV (17%), r²SCAN 0.39 eV (18%). At the Si and Ge of a channel, its barriers counted from H₂ in the gas were on average 0.33 eV too low (21%), and its energies to free an H atom 0.48 eV too high (18%). Some of the measured barriers count from H₂ dissolved in the oxide, which could move that first error by 0.1 eV (6%) either way. Those are all in Si, SiGe, SiC or SiO₂, and no other material's, passivant's or step's energy was checked. r²SCAN's anharmonic X–H stretches were on average 2.6% from 12 measured ones, some of them on free surfaces. That failed our check, as it did no better between like cases than predicting no change. Against 10 measured levels of dangling bonds at Si and SiC under SiO₂, HSE06 was 0.58 eV off on average (28% of the gap). That failed our check, as it did no better between like cases than predicting no change. On Si its +1/0 levels were on average 0.31 eV too low (28%), and its 0/−1 levels 0.13 eV too high (12%). On SiC those of a C adatom over a second-layer C, which may not be the measured centre, were 2.01 eV too high (62%). Against 46 measured levels of main-group defects in bulk crystals, placed in the middle of such stacks' channels, HSE06 gave a value for 43, and was 0.13 eV off on average (7% of the gap). That missed our marks, but beat predicting no change between like cases. Against 24 measured levels of transition metals placed likewise, HSE06 was 0.18 eV off on average (13% of the gap). That passed our check. Against 9 measured levels in insulators, which are less surely assigned, HSE06 gave a value for 7, and was 0.54 eV off on average (8% of the insulator's calculated gap), mostly too low. That missed our marks, but beat predicting no change between like cases. Against 36 measured valence offsets at insulators, HSE06 was 0.73 eV off on average (36% of their size), mostly too low. That missed our marks, but beat predicting no change between like cases. HSE06's isotropic hyperfine couplings were a median of 22% from 9 measured ones. That missed our marks, but beat predicting no change between like cases. This stack's HSE06 barrier for holes from Si into amorphous SiO₂, as a mean over its interfaces, is 0.74 eV (17%) under the median of 4 laboratories' measurements. This stack's HSE06 barrier for electrons from the valence edge of Si into amorphous SiO₂, as a mean over its interfaces, is 0.49 eV (12%) under the median of 2 laboratories' measurements. A 4×4 k-mesh moved r²SCAN's formation energies of seven defects by up to 0.03 eV (about 1%) in a stack on Si that is 12 Å wide, and a Si vacancy's by 0.18 eV (about 5%) in one of 11 Å. The search for forms had one round unless the method says two, and it can miss a lower one, above all in a glass. After one round, a harder search put some charge over 0.1 eV lower in r²SCAN in 18 of 70 random defects, by 0.55 eV on average (19% of those formation energies) and up to 1.3. After two, a third round did so in 8 of 50 others, by 0.47 eV on average (23% of those formation energies) and up to 1.0. A state with fewer than two unpaired electrons had our DFT code's light search for lower electronic states, and its standard one lowered none of 180 such states. In 139 defects, VASP's r²SCAN levels on the same structures differed by 0.02 eV on average (0.8% of the first layer's HSE06 gap). In 73 cases drawn at random, a wider search from another seed found a passivated form over 0.1 eV lower in r²SCAN for 21, by up to 3.44 eV (74% of its binding energy). In 69 cases, VASP's r²SCAN binding energy on the same structures differed by 0.03 eV on average (0.5%).", "notes": ["The passivated site is the clean stack's own, which was built round this H.", "In each charge the search preferred forms in which the passivant stays as a cap on that atom. One with other bonds can be lower.", "The lone interstitial: In HSE06's charge +1 it brings the new bonds Si79–H259 and Si81–H259. In HSE06's charge −1 it brings the new bond Si79–H259.", "Bare: At a level outside the gap of Si, one of the two charges would in time give its carrier to those bands. It stays at the defect here, since this thin cell's gap is wider or its own atoms hold it.", "With the passivant: No other charge was run, as no form had an orbital at the defect that could take one in that range. This cell can't show a shallow level.", "The interstitial H that some binding energies count from isn't at the named place in every charge. In HSE06 its charge −1 lies 8.9 Å into the Si."], "conventions": "Edges, levels and orbitals count from each functional's own valence edge of Si, where that layer comes nearest to the bare defect, though a lone interstitial inside that layer counts from the edge at its own place. A built-in field makes that edge vary with depth, which moves any energy that changes the charge. A binding energy is what it takes to remove the passivant, and a reaction energy is negative where passivation gives energy off. An energy at an edge or at mid-gap has the Fermi level there in Si, and each defect in its lowest held charge. Atoms keep their numbers in the clean stack, added ones follow those, and z runs across the layers. Each near atom is at its periodic image nearest the defect, so a bond may cross the cell's edge. An IAO charge is an atom's charge in our DFT code's intrinsic atomic orbitals.", "band_edges_eV": {"HSE06": {"Si": {"valence": 0.0, "conduction": 1.13}, "amorphous SiO₂": {"valence": -3.6, "conduction": 3.87}}, "HISS": {"Si": {"valence": 0.0, "conduction": 1.41}, "amorphous SiO₂": {"valence": -4.1, "conduction": 4.44}}, "TASK": {"Si": {"valence": 0.0, "conduction": 1.0}, "amorphous SiO₂": {"valence": -3.4, "conduction": 5.1}}, "r²SCAN": {"Si": {"valence": 0.0, "conduction": 0.76}, "amorphous SiO₂": {"valence": -3.01, "conduction": 3.35}}, "G₀W₀ from HSE06, in the bulk crystal, on HSE06's scale, with no like correction to the defect's levels": {"known_error": "G₀W₀'s edges aren't shown to be better than the hybrids'. It has no vertex terms or vibrations, its gap of Si is 1.41 eV, or 26% over the 1.12 measured at room temperature, and a start from r²SCAN made seven crystals' gaps 6 to 15% narrower.", "Si": {"valence": -0.55, "conduction": 0.86}}}, "binding_energy_eV": {"against a free H atom": {"with both in charge 0": {"HSE06": 3.63, "HISS": 3.7, "r²SCAN": 3.65}, "at the valence edge": {"HSE06": 3.35, "HISS": 3.3, "r²SCAN": 3.65}, "at mid-gap": {"HSE06": 3.63, "HISS": 3.7, "r²SCAN": 3.65}, "at the conduction edge": {"HSE06": 3.63, "HISS": 3.7, "r²SCAN": 3.65}}, "against interstitial H, as found at one place 7.1 Å into the Si": {"at the valence edge, where HSE06 gives that the charge +1": {"HSE06": 1.94, "r²SCAN": 2.36}, "at mid-gap, where HSE06 gives that the charge +1": {"HSE06": 2.79, "r²SCAN": 2.74}, "at the conduction edge, where HSE06 gives that the charge −1": {"HSE06": 2.69, "r²SCAN": 2.76}}}, "reaction_energy_at_mid-gap_eV": {"exchanging atoms with H₂ molecules": {"HSE06": -1.36, "HISS": -1.44, "r²SCAN": -1.32}}, "effect on the gap of Si": {"bare, it has a deep level in the gap; with the passivant, it is neutral across the gap": ["HSE06", "HISS", "r²SCAN"]}, "lowest_held_charges_as_the_Fermi_level_rises_through_that_gap": {"bare": {"HSE06": ["+1", "0"], "HISS": ["+1", "0"], "TASK": ["0", "−1"], "r²SCAN": ["+1", "0"]}, "passivated": {"HSE06": ["0"], "HISS": ["0"], "r²SCAN": ["0"]}}, "charge_transition_levels_eV": {"bare": {"+1/0": {"HSE06": 0.28, "HISS": 0.4, "TASK": -0.13, "r²SCAN": 0.0}, "0/−1": {"HSE06": 1.22, "HISS": 1.57, "TASK": 1.0, "r²SCAN": 0.97}}, "passivated": "No deep level was found."}, "agreement_of_the_functionals": {"spread_of_the_binding_energy_at_mid-gap": "0.07 eV, or 2% of HSE06's binding energy", "all_give_the_reaction_with_the_elements_one_sign": true, "all_give_one_effect_on_the_gap": true}, "bare_at_mid-gap_in_HSE06": [{"charge": "0", "net_spin_moment_mu_B": 1, "atoms": [{"atom": "Si128", "bonds_angstrom": {"O181": 1.639, "Si112": 2.326, "Si117": 2.331}, "bond_angles_degrees": [103.8, 104.8, 113.2], "iao_charge": 0.54, "iao_charge_in_the_clean_stack": 0.69}], "largest_move_of_a_host_atom_angstrom": {"within 5 Å": 0.03, "beyond": 0.01}, "hirshfeld_spins": {"Si128": 0.58}, "hyperfine_couplings_MHz": [{"atom": "Si128", "isotope": "Si-29", "isotropic": -437.6, "principal_values": [-567.9, -373.8, -371.0]}, {"atom": "Si117", "isotope": "Si-29", "isotropic": -36.2, "principal_values": [-52.8, -28.7, -27.1]}, {"atom": "Si112", "isotope": "Si-29", "isotropic": -34.3, "principal_values": [-48.3, -28.5, -26.3]}, {"atom": "O181", "isotope": "O-17", "isotropic": -28.8, "principal_values": [-44.1, -21.5, -20.7]}], "localised_orbitals": [{"eV": -0.09, "spin": "up", "filling": 1.0, "share_on_the_near_atoms": 0.69, "largest_shares": {"Si128": 0.36, "Si117": 0.08, "Si112": 0.07}}], "included_correction_for_periodic_images_eV": 0.0}], "passivated_in_HSE06": [{"charge": "0", "net_spin_moment_mu_B": 0, "atoms": [{"atom": "Si128", "bonds_angstrom": {"H133": 1.486, "O181": 1.635, "Si112": 2.328, "Si117": 2.332}, "bond_angles_degrees": [104.2, 105.3, 109.2, 111.7, 112.6, 113.2], "iao_charge": 0.69, "iao_charge_in_the_clean_stack": 0.69}, {"atom": "H133", "bonds_angstrom": {"Si128": 1.486}, "iao_charge": -0.1, "iao_charge_in_the_clean_stack": -0.1}], "distances_across_the_defect_angstrom": {"Si128–H133": 1.49}, "largest_move_of_a_host_atom_angstrom": {"within 5 Å": 0.0, "beyond": 0.0}, "included_correction_for_periodic_images_eV": 0.0, "near_atoms_angstrom": {"H133": [-0.12, 0.44, 0.59], "Si128": [0.12, -0.44, -0.59], "O181": [0.58, -1.92, -0.06], "Si112": [1.91, 0.28, -1.89], "Si117": [-1.79, -0.8, -1.87], "O256": [3.28, 1.06, 0.9], "Si130": [1.09, -3.41, -0.43], "O216": [-0.95, 3.42, 1.12], "O239": [-3.28, -1.71, 0.85], "Si123": [3.79, 0.4, -0.5], "Si127": [-3.72, -0.94, -0.54], "Si110": [1.33, 2.21, -3.09], "O213": [0.43, 1.17, 3.84], "Si108": [-2.33, 1.05, -3.14], "Si129": [-1.28, 3.86, -0.42], "O199": [-1.44, -0.73, 3.84], "Si107": [-1.17, -2.67, -3.19], "Si101": [2.51, -1.55, -3.22], "Si162": [-1.05, 0.74, 4.37]}}], "hydrogen's_vibrations_in_r²SCAN": {"charge": "0", "stretches_with_only_that_bond's_atoms_moving_per_cm": [{"bond": "Si128–H133", "length_angstrom": 1.487, "with_H": {"harmonic": 2183, "anharmonic_fundamental": 2114}, "with_D": {"harmonic": 1571, "anharmonic_fundamental": 1535}}], "harmonic_modes_of_its_H_with_all_other_atoms_held_per_cm": [646, 734, 2147], "their_zero_point_energy_eV": {"H": 0.219, "D": 0.155}}, "run_times": ["r²SCAN relaxation in our DFT code, 30 runs (257 to 259 atoms): 45 to 439 s each on 16 vCPUs (AMD EPYC, Intel Xeon).", "search of the defect's forms with the learned potential PET-MAD, 4 runs (257 to 259 atoms): 154 to 471 s each on 16 vCPUs (AMD EPYC).", "r²SCAN single point with a search for lower states in our DFT code, 8 runs (257 to 259 atoms): 101 to 198 s each on 16 vCPUs (AMD EPYC).", "r²SCAN rough single points on the proposed forms in our DFT code, 6 runs (257 to 259 atoms): 17 to 117 s each on 16 vCPUs (AMD EPYC).", "HSE06 relaxation in our DFT code (258 atoms): 20 s on one H100.", "HSE06 single point with a search for lower states in our DFT code, 8 runs (257 to 259 atoms): 31 to 43 s each on one H200.", "HSE06 relaxation in our DFT code, 3 runs (257 atoms): 221 to 803 s each on 16 vCPUs (AMD EPYC).", "HISS single point with a search for lower states in our DFT code, 5 runs (257 to 258 atoms): 52 to 60 s each on one H200.", "TASK single point with a search for lower states in our DFT code, 4 runs (257 to 258 atoms): 103 to 207 s each on 16 vCPUs (AMD EPYC).", "relaxations with a learned potential, and not DFT, 7 runs (258 to 259 atoms): 4 to 9 s each on one shared H100.", "HSE06 relaxation in our DFT code, 5 runs (258 to 259 atoms): 17 to 38 s each on one H200.", "r²SCAN displacements of hydrogen in our DFT code (258 atoms): 324 s on 16 vCPUs (AMD EPYC).", "r²SCAN relaxation in our DFT code, 2 runs (259 atoms): 13 to 16 s each on one H200."]}